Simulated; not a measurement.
{"formula": "Ca2MgSb2", "space_group": "Cmc2_1", "property": "large polarons", "method": {"name": "r²SCAN+rVV10, by Fröhlich's model and Feynman's solution of it, from the band masses, the Born charges and the vibrations at Γ, with the response to a field in r²SCAN", "program": "dft", "known_error": "In our tests on six simple semiconductors and halides, the electrons' coupling lay within 20% of the value that follows from measurements in five (listed by Devreese, arXiv:cond-mat/0004497) and was half of it in CuCl (whose measured phonon we took from memory), and holes, edges of d or f bands and compounds of Pb, Bi or Po weren't tested."}, "notes": ["Spin–orbit coupling is left out. Where an edge is made of the levels of Sb, other than s levels, it can change that carrier's mass severalfold, and the other values change with the mass.", "Masses are in electron masses, at the polar phonons' energy from each band edge, and α is the Fröhlich coupling. The model leaves out short-range forces, which can trap a carrier whatever its α.", "Here k is in the reciprocal vectors of the cell that is given.", "The remaining notes are on the crystal's structure and ground state.", "Without spin–orbit coupling, a narrow gap in r²SCAN+rVV10 of a compound of Sb, Te, Hg or Tl can be too wide as well as too narrow.", "With spin–orbit coupling a gap in r²SCAN+rVV10 is usually too narrow, so it needn't be nearer the real one than the gap without."], "caution": "Some of these results are doubtful; see the notes after them.", "values": {"electron_frohlich_coupling": 0.747, "electron_polaron_binding_meV": 18, "electron_polaron_mass_m_e": 0.36, "hole_frohlich_coupling": 0.75, "hole_polaron_binding_meV": 19, "hole_polaron_mass_m_e": 0.42, "mean_longitudinal_polar_phonon_meV": 24}, "structure": {"cell": {"a": 4.631, "b": 17.309, "c": 7.39}, "sites": [["Ca", "4a", 0, 0.0254, 0], ["Ca", "4a", 0, 0.1987, 0.3209], ["Mg", "4a", 0, 0.4013, 0.1663], ["Sb", "4a", 0, 0.177, 0.767], ["Sb", "4a", 0, 0.4349, 0.7834]], "relaxed_in": "r²SCAN+rVV10", "starting_structure": "a calculated one from the Open Quantum Materials Database"}, "ground_state": {"method": "r²SCAN+rVV10", "program": "dft", "energy_above_hull_meV_per_atom": 0, "magnetic_order": "none"}, "notes_on_the_results": {"notes": ["ε∞ is 9.24 and ε₀ is 16.8, and 1/ε∞ − 1/ε₀, as a mean over directions, is 0.0483. The longitudinal polar modes that screen most lie between 12 and 35 meV.", "Electrons, at the zone-boundary point k = (0, 1, 0): the conductivity mass is 0.30, and α uses ⟨√m⟩² = 0.39. Summed over the polar modes, α is 0.75, and with a mean phonon of 23 meV the length √(ħ/2mω) is 20.5 Å. The polaron is bound by 17.6 meV, and its mass is 0.36. With the band's anisotropy, the coupling is taken to add to the polaron's mass as α = 0.94 would in a round band. By direction and band, the masses run from about 0.13 to 0.87 or more, so one mass stands for them only roughly.", "Holes, at Γ: the conductivity mass is 0.34, and α uses ⟨√m⟩² = 0.45. Summed over the polar modes, α is 0.75, and with a mean phonon of 24 meV the length √(ħ/2mω) is 18.6 Å. The polaron is bound by 18.5 meV, and its mass is 0.42. With the band's anisotropy, the coupling is taken to add to the polaron's mass as α = 1.11 would in a round band. By direction and band, the masses run from about 0.14 to 1.1 or more, so one mass stands for them only roughly.", "With so narrow a calculated gap, ε∞ and a light band's mass can be far off, and the polarons' values with them."]}, "run_times": {"this_property": ["r²SCAN+rVV10 finite-difference Γ-point phonons with their ground state (10 atoms, 120 k-points): 2.1 min on 16 vCPUs (AMD EPYC).", "r²SCAN DFPT permittivity and Born charges with their ground state (10 atoms, 120 k-points, 630-point k-mesh for the density and further k-points of its own for the field's response): 2.0 min on 16 vCPUs (AMD EPYC).", "r²SCAN+rVV10 single point with band energies, 2 runs (10 atoms, 120 k-points, bands at 56 k-points): 11 to 13 s each on 16 vCPUs (AMD EPYC).", "Together these used 72 vCPU-minutes."]}}